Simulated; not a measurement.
{"formula": "Sr2TiO4", "space_group": "I4/mmm", "property": "point defect", "of": {"defect": "Li on Sr's site"}, "method": {"name": "DD-RSH-CAM supercell at one k-point, with the atoms held where r²SCAN left them after a search in PBEsol, and corrected for its size", "program": "VASP 6.6.1, with our DFT code for the band gap and the permittivities, and pydefect 0.10.1 for the correction", "known_error": "Four deep acceptors' levels were 0.4 to 1.2 eV deeper than measured."}, "notes": ["Charges from +1 to −1 were calculated, in a supercell of 63 atoms whose images lie 10.4 Å apart. There, at one mean-value k-point, away from Γ, VASP relaxed eight defect structures with PBEsol, and then, with r²SCAN, the best at each charge that the defect held. A relaxation stops, often at its first step in the second functional, once it is predicted to gain under 4 meV more in the first or 8 meV in the second, and that gain is counted. One that runs out of steps may have up to 50 meV left. The size correction (after Kumagai and Oba) uses a static permittivity of 19 to 80 by axis.", "VASP then ran DD-RSH-CAM on three of the defect's structures and on the perfect cell, with the atoms held. Those are the states that were stable in r²SCAN or might become so, and the hybrid hasn't tested any other charge. The valence-band top is the perfect cell's highest level, moved by r²SCAN's step from its k-point to the true top, and the gap of 4.8 eV is DD-RSH-CAM's by our DFT code. DD-RSH-CAM's share of exact exchange falls from 100% at short range to 22% at long range, which is the inverse of the crystal's electronic permittivity, and is half way between at 0.3 Å. Where a band edge is made of d levels whose shell isn't full, DD-RSH-CAM's gap can be far too wide: by 1 to 3 eV in the monoxides from MnO to NiO (Liu et al., 2020, J. Phys.: Condens. Matter 32, 015502). In our tests it is 0.7 eV too wide in TiO₂, whose shell is empty, and in LiCoO₂, whose cobalt has no moment, it is 6.5 eV where HSE06 gives 4.2.", "The remaining notes are on the crystal's structure and ground state.", "The gap in r²SCAN is typically 20 to 30% too narrow, by our tests."], "caution": "Some of these results are doubtful; see the notes after them.", "values": {"host_band_gap_eV": 4.83, "stable_charges": [1, -1], "transition_levels": [{"charges": "+1/-1", "above_valence_band_eV": 1.66, "below_conduction_band_eV": 3.17}]}, "structure": {"cell": {"a": 3.889, "c": 12.584}, "sites": [["Sr", "4e", 0, 0, 0.3547], ["Ti", "2a", 0, 0, 0], ["O", "4c", 0, 0.5, 0], ["O", "4e", 0, 0, 0.1579]], "relaxed_in": "r²SCAN", "starting_structure": "a measured one from the Crystallography Open Database"}, "ground_state": {"method": "r²SCAN", "program": "our DFT code", "energy_above_hull_meV_per_atom": 0, "magnetic_order": "none"}, "notes_on_the_results": {"notes": ["As the Fermi level rises through the gap, the defect's charge goes from +1 to −1. (+1/−1) lies 1.66 eV above the valence-band top and 3.17 eV below the conduction-band bottom. It takes more than one electron at once (negative U), and there the charge 0 lies 0.12 eV higher.", "Counting from the valence-band top, the study from r²SCAN's energies, in HSE06's gap of 3.5 eV, has (+1/0) unsettled at 0.64 eV; (0/−1) at 0.76 eV. That puts (0/−1) 2.76 eV below HSE06's conduction-band bottom. That study's energy at a charge of 0 isn't plain r²SCAN's, whose self-interaction tends to spread a carrier. The trapped hole's energy is taken from its orbital, as calculated in the same structure without that carrier.", "At a charge of −1, it has 4 O at 2.10 to 2.26 Å, where Sr had 9 O at 2.48 to 2.75 Å (of which 5 O are now 3.05 to 3.19 Å away), and lies 0.7 Å off the site. At a charge of +1, it has 4 O at 2.10 to 2.13 Å, where Sr had 9 O at 2.48 to 2.75 Å (of which 5 O are now 3.08 to 3.79 Å away), and lies 0.8 Å off the site, and one O atom has moved 1.1 Å off its site.", "At a charge of +1, DD-RSH-CAM leaves a force of 1.3 eV/Å, net of any in the perfect cell, on an atom, so that state might gain up to some tenths of an eV by relaxing. With self-interaction taken out, the study in r²SCAN traps a hole 0.76 eV from the valence-band top, at a charge of 0. Methods can differ by half an eV or more on such a carrier, even on one structure.", "Places off the site weren't searched at a charge of −1, and so small an ion may lie lower at one. This Li has no valence electron left to give once the defect's charge is −1, so at +1 the further holes are on the host's atoms, some of which may have formed a new bond. Only the nearest neighbours are listed, so longer bonds may be left out.", "The remaining notes are on the crystal's structure and ground state.", "Learned potentials relaxed some other structures of this formula and put them higher, and DFT didn't calculate them, so one may still be lower."]}, "run_times": {"this_property": ["Our DFT code, r²SCAN DFPT permittivity and Born charges with their ground state (7 atoms, 147 k-points, further k-points of its own for the field's response): 12 s on 4 vCPUs (Intel Xeon 6975P-C).", "Our DFT code, RPA@r²SCAN dielectric matrix at one q-point with its ground state (7 atoms, 9 k-points, 854 empty bands, 150 eV screening cutoff): 9 s on 4 vCPUs (AMD EPYC).", "Our DFT code, DD-RSH-CAM single point (7 atoms, 147 k-points): 16 s on 16 vCPUs (AMD EPYC).", "Our DFT code, DD-RSH-CAM's screened stand-in single point with band energies (7 atoms, 147 k-points, bands at 4 k-points): 43 s on 16 vCPUs (AMD EPYC).", "Our DFT code, r²SCAN single point (7 atoms, 100 k-points): 4 s on 4 vCPUs (Intel Xeon 6975P-C).", "Our DFT code, HSE06 single point with band energies (7 atoms, 147 k-points, bands at 4 k-points): 29 s on 16 vCPUs (AMD EPYC).", "Our DFT code, r²SCAN single point with band energies (7 atoms, 243 k-points, bands at 4 k-points): 5 s on 4 vCPUs (AMD EPYC).", "Our DFT code, r²SCAN DFPT Γ-point phonons, permittivity and Born charges with their ground state (7 atoms, 147 k-points, further k-points of its own for the field's response): 22 s on 4 vCPUs (Intel Xeon 6975P-C).", "pydefect, finite-size charge corrections, 17 runs: 2 to 4 s each on 4 vCPUs (AMD EPYC), summing to 44 s.", "Its runs, timed or not, include those on the perfect crystal, and the semilocal search for the defect's structures."]}}